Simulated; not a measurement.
{"formula": "CaLaPtZn", "space_group": "Amm2", "property": "orbital make-up of the electronic states", "method": {"name": "r²SCAN, with Löwdin's projections of the states", "program": "our DFT code", "known_error": "In our tests on 61 crystals, our DFT code and VASP agreed within 0.05 eV on a centre and 1 point on a share nine times in ten, but another choice of orbitals often changes a share by 10 to 60% of itself, and typically moves a centre by 0.1 eV, or by 0.3 for an early metal's d and 0.7 for a metal's p."}, "notes": ["Our DFT code projects the states on free atoms' orbitals, made orthogonal by Löwdin's method, and our own script averages over energy, so counts and shares are approximate.", "A shell's centre is the mean energy of the middle 80% of its filled states, over all its element's atoms, and its marks are the means around their 10% and 90% points. Its count includes its share of the bonds, so a formally empty shell has one too.", "In our tests against measurement (in arXiv:1505.05245 and arXiv:2007.11150), r²SCAN put the d states of Zn and Cd 1.6 to 3.2 eV too high.", "Energies are from the Fermi level, and states are counted down to −12 eV, or −17 for La 5d and Zn 3d. A shell may have gaps between its marks, so its centre is a mean and needn't be a level. Weight in a distant band can pull a mark far out, and the centre too.", "Densities of states are of both spins, and are converged to about 5%, except beside narrow peaks and in dips. Those at the Fermi level are averaged over about 0.1 eV, so beside a steep edge they take in its tail.", "The rest of the states lies in shells that aren't named, such as most elements' outer s, or in no orbital, as between the atoms. Most metals' empty p shells aren't projected on, so their neighbours' counts and shares take in part of that weight.", "The empty d shell of Ca is projected on for the shares, and not for the counts.", "The d shells of Ca and La are wide enough to take in part of the neighbours' states, so their weight in the filled states and at the Fermi level can be too high.", "The f shell of La is empty in the free atom, so its count is mixed in from other states, and its weight in the filled states and at the Fermi level depends much on the projection.", "These states are calculated without spin–orbit coupling, which would split Pt 5d."], "structure": {"cell": {"a": 4.216, "b": 4.14, "c": 11.612}, "sites": [["Ca", "2a", 0, 0, 0], ["La", "2b", 0.5, 0, 0.2808], ["Pt", "2a", 0, 0, 0.7212], ["Zn", "2b", 0.5, 0, 0.5735]], "relaxed_in": "r²SCAN", "starting_structure": "a calculated one from the Alexandria database"}, "values": {"filled_shells": {"La 5d": {"electrons_per_atom": 2.4, "centre_eV": -2.22, "lower_mark_eV": -4.7, "upper_mark_eV": -0.2}, "La 4f": {"electrons_per_atom": 0.2, "centre_eV": -2.07, "lower_mark_eV": -4.0, "upper_mark_eV": -0.2}, "Pt 5d": {"electrons_per_atom": 9.1, "centre_eV": -3.37, "lower_mark_eV": -4.1, "upper_mark_eV": -2.7}, "Zn 3d": {"electrons_per_atom": 10.0, "centre_eV": -7.44, "lower_mark_eV": -7.5, "upper_mark_eV": -7.4}}, "states_at_the_fermi_level_per_eV_per_atom": 0.55, "mean_states_per_eV_per_atom_in_ranges_from_the_fermi_level": {"−1.5 to 0 eV": 0.48, "−0.3 to 0 eV": 0.65, "0 to 0.3 eV": 0.58, "0 to 1.5 eV": 0.93}, "shares_at_the_fermi_level_percent": {"La 5d": 42, "Ca 3d": 18, "Pt 5d": 4, "La 4f": 4, "the rest": 32}, "states_at_the_fermi_level_per_eV_per_atom_of_its_element": {"Ca 3d": 0.4, "La 5d": 0.91, "La 4f": 0.081, "Pt 5d": 0.089, "Zn 3d": 0.006}}, "ground_state": {"method": "r²SCAN", "program": "our DFT code", "energy_above_hull_meV_per_atom": 16, "magnetic_order": "none"}, "notes_on_the_results": {"notes": ["Within 1.5 eV of the Fermi level the density of states, per eV and atom and averaged over about 0.1 eV, is highest (1.37) at +1.40 eV. Within 1.5 eV of the Fermi level it is lowest (0.17) at the lower end of that range."]}, "run_times": {"this_property": ["Our DFT code, r²SCAN single point with density of states, 2 runs (4 atoms, 9×9×9 k-mesh, 4,624-point k-mesh for the density of states): 26 to 31 s each on 16 vCPUs (AMD EPYC).", "Of these, the runs added for the analysis of the shells (methods run: r²SCAN) used 6.9 vCPU-minutes.", "Of these, the runs added for the analysis of the Fermi level (methods run: r²SCAN) used 8.3 vCPU-minutes.", "A calculation may also rest on runs that weren't added for it."]}}